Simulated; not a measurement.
{"formula": "SrCa(CO3)2", "space_group": "Pmc2_1", "property": "second-order optical susceptibility", "method": {"name": "r²SCAN perturbation theory to third order, for the electrons at low frequency with the ions held", "program": "The DFT code, with our own scripts for the figures over directions", "known_error": "In our tests on 17 crystals with gaps over 1.5 eV in r²SCAN, a main entry was typically 15% from the one measured with infrared light and at worst 3 times it, in NaNO₂, and small entries were far rougher."}, "notes": ["The response has local fields but no excitons, and keeps r²SCAN's own gap, which is about 5.5 eV on its k-mesh, though a mesh can miss the band edges.", "d is half of χ⁽²⁾, in Voigt's notation with x, y and z along a, b and c. Symmetry, and Kleinman's at low frequency, gives the entries that aren't listed, and all change sign in the inverted crystal.", "A powder's d is Kurtz and Perry's root mean square over orientations, which ignores phase matching. The largest d is a size, without its sign.", "Miller's ratio is the powder's d over the cube of the mean linear susceptibility.", "The remaining notes are on the crystal's structure and ground state.", "The gap in r²SCAN is typically 20 to 30% too narrow, by our tests."], "values": {"powder_d_pm_per_V": 0.81, "largest_d_with_pump_and_harmonic_polarised_alike_pm_per_V": 1.14, "light_polarised_for_that_d": "at θ = 53° from z and φ = 90° from x", "d_pm_per_V": {"d31": -0.96, "d32": 0.95, "d33": 0.24}, "refractive_indices_for_light_polarised": {"along a": 1.689, "along b": 1.674, "along c": 1.554}, "miller_ratio_pm_per_V": 0.168}, "structure": {"cell": {"a": 5.246, "b": 6.393, "c": 7.343}, "sites": [["Sr", "2a", 0, 0.1115, 0], ["Ca", "2b", 0.5, 0.4823, 0.2947], ["C", "2a", 0, 0.4139, 0.5835], ["C", "2b", 0.5, 0.0383, 0.3222], ["O", "2a", 0, 0.2436, 0.6702], ["O", "2b", 0.5, 0.1504, 0.881], ["O", "4c", 0.211, 0.4923, 0.041], ["O", "4c", 0.2884, 0.1372, 0.2967]], "relaxed_in": "r²SCAN", "starting_structure": "a calculated one from the Materials Project"}, "ground_state": {"method": "r²SCAN", "program": "dft", "energy_above_hull_meV_per_atom": 3, "magnetic_order": "none"}, "run_times": {"this_property": ["r²SCAN DFPT Raman tensors and χ⁽²⁾ with their ground state (20 atoms, 3×3×3 k-mesh, 36-point k-mesh for the density and further k-points of its own for the field's response): 42 s on 16 vCPUs (AMD EPYC)."]}}